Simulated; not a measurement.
{"formula": "Mg2NbNi3Sb3", "space_group": "Cc", "property": "electric field gradients and quadrupole couplings", "method": {"name": "r²SCAN", "program": "our DFT code", "known_error": "In our tests on 74 crystals, 83 quadrupole couplings of various elements lay typically 10% from the measured ones, and within 25% four times in five, though small ones can be far off."}, "notes": ["The gradients are for atoms at rest. Vzz is the tensor's principal value of largest size. A coupling is the size of eQVzz/h, for the isotope's tabulated quadrupole moment Q (Stone, IAEA, INDC(NDS)-0833, 2021). A site's number counts its element's sites in the structure's order.", "Spin–orbit coupling is left out, which can move the gradients at and beside Sb. In our tests it moved some heavy elements' by next to nothing, and Bi's in Bi₂Se₃ by over half."], "caution": "Some of these results are doubtful; see the notes after them.", "values": {"sites": {"Mg1": {"Vzz_1e21_V_per_m2": 0.31, "asymmetry": 0.1, "isotope": "25Mg", "quadrupole_coupling_size_MHz": 1.51, "highest_NQR_line_MHz": 0.451}, "Mg2": {"Vzz_1e21_V_per_m2": 0.27, "asymmetry": 0.17, "isotope": "25Mg", "quadrupole_coupling_size_MHz": 1.31, "highest_NQR_line_MHz": 0.39}, "Nb": {"Vzz_1e21_V_per_m2": -1.56, "asymmetry": 0.66, "isotope": "93Nb", "quadrupole_coupling_size_MHz": 12.0, "highest_NQR_line_MHz": 1.94}, "Ni1": {"Vzz_1e21_V_per_m2": 4.42, "asymmetry": 0.13, "isotope": "61Ni", "quadrupole_coupling_size_MHz": 17.3, "highest_NQR_line_MHz": 8.68}, "Ni2": {"Vzz_1e21_V_per_m2": 4.34, "asymmetry": 0.21, "isotope": "61Ni", "quadrupole_coupling_size_MHz": 17.0, "highest_NQR_line_MHz": 8.56}, "Ni3": {"Vzz_1e21_V_per_m2": 3.81, "asymmetry": 0.53, "isotope": "61Ni", "quadrupole_coupling_size_MHz": 14.9, "highest_NQR_line_MHz": 7.8}, "Sb1": {"Vzz_1e21_V_per_m2": 4.96, "asymmetry": 0.62, "Vzz_axis": "at 33° to its shortest bond (to Ni)", "isotope": "121Sb", "quadrupole_coupling_size_MHz": 65.2, "highest_NQR_line_MHz": 18.4}, "Sb2": {"Vzz_1e21_V_per_m2": -4.93, "asymmetry": 0.6, "Vzz_axis": "at 40° to its shortest bond (to Ni)", "isotope": "121Sb", "quadrupole_coupling_size_MHz": 64.7, "highest_NQR_line_MHz": 18.3}, "Sb3": {"Vzz_1e21_V_per_m2": 5.64, "asymmetry": 0.17, "Vzz_axis": "at 21° to its shortest bond (to Ni)", "isotope": "121Sb", "quadrupole_coupling_size_MHz": 74.1, "highest_NQR_line_MHz": 22.1}}}, "structure": {"cell": {"a": 7.361, "b": 12.738, "c": 7.344, "beta": 109.42}, "sites": [["Mg", "4a", 0, 0.0835, 0], ["Mg", "4a", 0.0048, 0.2507, 0.5004], ["Nb", "4a", 0.0059, 0.4169, 0.004], ["Ni", "4a", 0.3628, 0.4162, 0.1212], ["Ni", "4a", 0.3844, 0.2416, 0.6216], ["Ni", "4a", 0.3881, 0.0762, 0.1369], ["Sb", "4a", 0.2465, 0.0839, 0.7541], ["Sb", "4a", 0.2548, 0.2477, 0.2506], ["Sb", "4a", 0.258, 0.4131, 0.7489]], "relaxed_in": "r²SCAN", "starting_structure": "a calculated one from the Open Quantum Materials Database"}, "ground_state": {"method": "r²SCAN", "program": "our DFT code", "energy_above_hull_meV_per_atom": 0, "magnetic_order": "none"}, "notes_on_the_results": {"notes": ["By Löwdin's projections, Sb1's p orbital along the axis of Vzz holds 1.36 electrons, and the two across it 1.38 each on average; Sb2's p orbital along the axis of Vzz holds 1.32 electrons, and the two across it 1.39 each on average; Sb3's p orbital along the axis of Vzz holds 1.35 electrons, and the two across it 1.38 each on average. These counts move charge from anions to cations, so they compare only between sites with like neighbours, and to about 0.03 electron. In our tests an imbalance of under 0.2 electron followed the gradient poorly.", "The gradient at Ni1, Ni2 and Ni3 is less sure than the known error says. In our repeats of gradients over 0.3 × 10²¹ V/m² that passed our other checks, our DFT code's and VASP's sizes differed by over a quarter at 17 of 48 sites of Ni and 12 of 44 of Ir, against 4% of all others.", "The remaining notes are on the crystal's structure and ground state.", "Without spin–orbit coupling, a narrow gap in r²SCAN of a compound of Sb, Te, Hg or Tl can be too wide as well as too narrow."]}, "run_times": {"this_property": ["Our DFT code, r²SCAN single point with electric field gradients (18 atoms, 5×5×5 k-mesh): 33 s on 16 vCPUs (Intel Xeon).", "Our DFT code, r²SCAN single point (18 atoms, 5×5×5 k-mesh): 42 s on 16 vCPUs (AMD EPYC).", "Together these used 20 vCPU-minutes."]}}